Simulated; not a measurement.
{"material": "amorphous SiO₂/largely crystalline HfO₂ with an oxide layer of 50% Al and 50% Eu", "family": "dipole layers between amorphous silica and largely crystalline hafnia", "design": {"dopant": "Eu", "codopant": "Al", "share": 50}, "added_cations_1e14_per_cm2": {"Al": 3.63, "Eu": 3.63}, "method": "Learned potentials made this structure. NEP89 quenched the two films, and PET-MAD relaxed them, and then, with every mass set to 25 u, melted the middle of the stack at 5000 K, held it at 3200 K for 4.5 ps, cooled it to 1400 K in 9 ps and then to 100 K, and relaxed it. r²SCAN in VASP at 420 eV (PAW, Γ point, dipole correction) then relaxed it for up to 12 steps, towards 0.12 eV/Å. Atoms tagged 0 stayed where the potentials put them, and those tagged 2 moved as one body. A threshold shift is the vacuum step of a blank, which is the same stack with a layer of HfO₂, less this stack's. The learned potential is poor for open 4f shells, so it melted Y in place of Eu, and only the DFT relaxation tells the two apart. There Eu is trivalent, with its 4f electrons held in the core, so their levels are left out of the gap. Our DFT code has no PAW file of Eu, Gd or Yb with 4f in the core, so VASP calculated these cells. The undoped ones are our DFT code's.", "check_against_measurements": "This method missed its check: for six elements, differences between mean shifts were 0.32 V off, where 0.25 was allowed and predicting no change gives 0.44. That supports a large change's direction, and not its size. The other quantities are unchecked. Measured with Al alone, in other stacks: +40 mV for each 10¹⁴/cm² (Suarez-Segovia et al., IEEE Electron Device Letters), and +0.12 V for 0.56 nm of its oxide (Zheng et al., IEEE Transactions on Electron Devices, 2022). No measured shift was compared for Eu.", "limits": "There is no silicon channel, gate metal or fixed charge, and the layer was put at the interface by hand. The potentials have no explicit long-range electrostatics. PET-MAD's energies favour large dipoles more than r²SCAN's do, so it probably exaggerates differences between layers. The slab's free faces can set its gap. The melt's height is fixed by an assumed volume for each oxide, which the added thickness mostly repeats.", "note": "This is one small glass. Its step scatters from glass to glass by 0.6 to 1.2 V, depending on the layer, so only the mean of many is a prediction. A state's shares are of its weight inside VASP's PAW spheres, and another division would give other shares.", "zero_of_the_shifts": "The blank only adds HfO₂ to HfO₂, which should shift nothing, yet its vacuum step lies 0.26 ± 0.05 V from that of the stack with no layer, for an unknown cause. So the zero of these shifts is unsure by about that much, and those from the blank were mostly more negative than the measured ones. This layer's mean shift is negative from the blank and positive from the stack with no layer, so the calculation doesn't show which way it moves a threshold.", "threshold_shift_of_all_cells_V": {"mean": -0.202, "standard_error": 0.072, "cells": 128, "mean_from_the_stack_with_no_layer": 0.062}, "r2SCAN": {"vacuum_step_hafnia_less_silica_eV": -0.802, "slab_gap_eV": 4.244, "highest_filled_state_shares": {"Si": 0.0, "O": 0.94, "Hf": 0.06, "Eu": 0.0, "Al": 0.0}, "lowest_empty_state_shares": {"Si": 0.0, "O": 0.12, "Hf": 0.86, "Eu": 0.01, "Al": 0.0}, "threshold_shift_V": -1.13, "largest_force_left_eV_per_angstrom": 0.177, "dopants": {"Al": {"effective_coordination_number": 4.11, "oxygen_bond_angstrom": 1.791, "share_of_its_oxygens_on_Si": 0.36, "share_of_its_oxygens_on_Hf": 0.64}, "Eu": {"effective_coordination_number": 5.34, "oxygen_bond_angstrom": 2.33, "share_of_its_oxygens_on_Si": 0.58, "share_of_its_oxygens_on_Hf": 0.47}}, "Si_O_Si_bridges": 41, "oxygens_on_one_Si": 14, "O_O_bonds": 0}, "structure_from_the_learned_potentials": {"cell_angstrom": [10.5, 10.5, 29.0], "elements": "Si O O O O Si Si O O O Si O Si O O Si Si O Si Si O O O O O O O Si O O Si O O O O O O O Si O Si Si O O Si O Si O O O O Si O O O O Si O O O Si O O Si O O Si O O Si Si Si O Hf Hf O O O O O O O O Hf O Hf O O O O O Hf O Hf O Hf O O O O O Hf Hf O O Hf Hf O O O O O Hf Hf O O O O Hf Hf O O O O Hf Hf O O O O Hf Hf O O Hf Hf O Hf Hf O O O Hf O Eu O O O O O Al O Eu O Eu O O Eu O Al Al Al O O", "tags": "00000101101101110010101010110010110000110110010101101101111000011010010022122212111111222121212112212111221211122211112212211211122222211221221111111111111111111111", "positions_angstrom": [[2.89, 8.423, 5.846], [7.888, 6.806, 6.194], [8.286, 2.009, 7.172], [9.665, 8.575, 5.698], [4.387, 8.602, 5.271], [5.796, 2.964, 14.097], [6.776, 9.222, 8.728], [4.17, 3.31, 9.867], [5.311, 4.006, 15.218], [8.072, 8.752, 7.864], [1.323, 0.42, 14.924], [10.286, 4.672, 10.263], [1.938, 3.24, 6.913], [7.284, 0.053, 9.509], [5.687, 5.899, 12.329], [9.174, 5.824, 9.979], [1.843, 8.073, 8.387], [3.144, 2.26, 6.433], [0.477, 8.31, 10.898], [1.388, 6.0, 6.388], [6.258, 2.119, 10.589], [4.971, 0.527, 5.681], [1.946, 0.756, 16.375], [1.742, 9.541, 5.489], [7.882, 5.356, 10.909], [8.966, 5.626, 8.382], [9.782, 7.307, 10.305], [7.118, 5.168, 12.361], [0.643, 9.047, 7.846], [0.4, 2.81, 6.609], [0.52, 0.906, 10.074], [2.182, 4.626, 6.15], [4.702, 8.242, 12.365], [6.788, 3.658, 12.935], [7.006, 9.18, 5.436], [5.868, 2.868, 6.125], [1.496, 6.551, 7.919], [10.315, 5.756, 6.09], [4.782, 6.846, 13.303], [6.252, 8.28, 9.981], [8.16, 8.385, 6.269], [6.998, 0.746, 10.956], [8.155, 5.806, 13.471], [10.125, 0.452, 6.218], [8.85, 5.644, 6.759], [2.138, 1.305, 9.935], [0.329, 9.528, 6.308], [1.851, 8.107, 9.982], [4.987, 1.571, 8.184], [10.449, 2.049, 11.094], [3.356, 6.222, 13.591], [9.874, 1.693, 7.19], [0.185, 9.932, 10.632], [5.864, 10.275, 11.715], [2.157, 7.042, 5.411], [0.746, 7.954, 12.413], [6.116, 8.625, 11.584], [2.003, 3.584, 11.177], [3.24, 8.714, 14.841], [5.635, 9.435, 7.601], [4.702, 1.822, 6.592], [6.578, 3.609, 8.487], [3.113, 8.473, 7.463], [0.347, 3.604, 11.281], [4.494, 2.228, 13.417], [1.97, 3.516, 8.498], [2.629, 2.877, 9.824], [10.328, 1.296, 8.675], [8.047, 4.34, 6.295], [5.527, 2.659, 9.28], [7.188, 3.207, 7.017], [5.518, 9.542, 5.987], [3.558, 2.217, 21.902], [0.057, 0.746, 23.295], [1.55, 7.56, 18.468], [7.053, 2.216, 21.906], [5.303, 4.704, 23.672], [5.308, 7.145, 23.722], [5.291, 9.019, 19.998], [5.309, 9.953, 23.668], [8.876, 8.778, 20.124], [7.419, 2.7, 17.476], [8.866, 3.348, 14.838], [3.458, 9.984, 19.515], [3.833, 6.24, 16.392], [10.472, 4.39, 19.377], [0.054, 4.744, 21.714], [0.052, 7.468, 21.909], [0.063, 9.995, 21.71], [2.492, 0.558, 13.781], [1.81, 9.95, 23.666], [7.189, 9.67, 19.549], [3.555, 4.745, 21.716], [3.622, 4.568, 19.577], [0.056, 2.219, 21.908], [7.108, 2.466, 19.438], [1.73, 8.815, 20.072], [3.556, 7.465, 21.912], [8.804, 4.704, 23.67], [8.625, 7.306, 15.714], [7.06, 7.464, 21.903], [2.285, 2.023, 17.836], [9.421, 9.127, 16.346], [3.014, 6.304, 19.1], [1.81, 1.892, 23.718], [3.558, 0.746, 23.293], [4.357, 8.126, 16.266], [8.802, 7.148, 23.729], [7.964, 9.542, 14.776], [8.94, 0.833, 16.334], [8.758, 3.535, 20.011], [3.562, 9.99, 21.711], [7.056, 5.998, 23.299], [8.804, 3.334, 22.197], [8.572, 0.858, 19.692], [7.348, 8.168, 12.485], [1.577, 0.822, 19.398], [0.249, 6.278, 19.189], [7.055, 0.748, 23.297], [8.805, 8.584, 22.194], [0.016, 9.322, 18.037], [1.803, 4.7, 23.67], [8.81, 9.957, 23.662], [5.408, 3.455, 20.023], [9.241, 2.904, 16.706], [1.805, 8.581, 22.194], [2.493, 3.608, 15.47], [6.304, 0.772, 18.61], [0.396, 1.67, 14.427], [5.304, 1.897, 23.724], [5.305, 3.336, 22.197], [5.309, 8.582, 22.195], [1.8, 7.143, 23.724], [7.056, 9.994, 21.714], [0.051, 5.996, 23.3], [6.856, 0.546, 16.645], [1.862, 3.665, 19.964], [1.806, 3.334, 22.194], [3.553, 5.996, 23.302], [7.631, 9.338, 17.552], [8.804, 1.897, 23.724], [7.057, 4.742, 21.715], [10.35, 10.355, 19.7], [0.631, 7.392, 16.595], [4.556, 10.443, 13.844], [3.605, 3.721, 17.763], [5.32, 9.99, 15.913], [3.271, 8.764, 17.87], [6.61, 1.634, 14.732], [5.766, 7.369, 14.586], [9.488, 4.702, 13.934], [0.114, 5.644, 14.816], [8.778, 1.057, 13.953], [9.446, 4.854, 17.377], [1.564, 7.342, 14.278], [0.342, 2.826, 17.959], [0.102, 3.981, 12.8], [2.264, 2.858, 13.602], [0.381, 9.585, 14.927], [3.853, 4.496, 16.116], [9.886, 6.172, 16.312], [7.56, 7.796, 14.247], [8.197, 0.899, 11.948], [3.868, 1.081, 18.535]]}, "structure_after_r2SCAN": {"cell_angstrom": [10.5, 10.5, 29.0], "elements": "Si O O O O Si Si O O O Si O Si O O Si Si O Si Si O O O O O O O Si O O Si O O O O O O O Si O Si Si O O Si O Si O O O O Si O O O O Si O O O Si O O Si O O Si O O Si Si Si O Hf Hf O O O O O O O O Hf O Hf O O O O O Hf O Hf O Hf O O O O O Hf Hf O O Hf Hf O O O O O Hf Hf O O O O Hf Hf O O O O Hf Hf O O O O Hf Hf O O Hf Hf O Hf Hf O O O Hf O Eu O O O O O Al O Eu O Eu O O Eu O Al Al Al O O", "tags": "00000101101101110010101010110010110000110110010101101101111000011010010022122212111111222121212112212111221211122211112212211211122222211221221111111111111111111111", "positions_angstrom": [[2.89, 8.423, 5.846], [7.888, 6.806, 6.194], [8.286, 2.009, 7.172], [9.665, 8.575, 5.698], [4.387, 8.602, 5.271], [6.089, 3.141, 14.103], [6.776, 9.222, 8.728], [4.202, 3.349, 9.84], [5.646, 4.226, 15.199], [8.072, 8.752, 7.864], [1.585, 0.667, 14.873], [10.401, 4.738, 10.202], [1.938, 3.24, 6.913], [7.289, 0.076, 9.465], [5.878, 5.91, 12.433], [9.28, 5.885, 9.948], [1.843, 8.073, 8.387], [3.144, 2.26, 6.433], [0.524, 8.385, 10.884], [1.388, 6.0, 6.388], [6.263, 2.126, 10.589], [4.971, 0.527, 5.681], [2.187, 0.956, 16.328], [1.742, 9.541, 5.489], [8.029, 5.453, 10.924], [8.966, 5.626, 8.382], [9.859, 7.378, 10.252], [7.353, 5.286, 12.401], [0.643, 9.047, 7.846], [0.4, 2.81, 6.609], [0.546, 0.978, 10.081], [2.182, 4.626, 6.15], [4.849, 8.228, 12.369], [7.138, 3.747, 12.948], [7.006, 9.18, 5.436], [5.868, 2.868, 6.125], [1.496, 6.551, 7.919], [10.315, 5.756, 6.09], [5.002, 6.905, 13.384], [6.298, 8.28, 9.982], [8.16, 8.385, 6.269], [7.066, 0.777, 10.916], [8.377, 5.988, 13.492], [10.125, 0.452, 6.218], [8.85, 5.644, 6.759], [2.169, 1.349, 9.935], [0.329, 9.528, 6.308], [1.898, 8.156, 9.977], [4.987, 1.571, 8.184], [10.522, 2.155, 11.104], [3.582, 6.246, 13.701], [9.874, 1.693, 7.19], [0.233, 10.004, 10.639], [5.971, 10.297, 11.703], [2.157, 7.042, 5.411], [0.789, 8.036, 12.4], [6.23, 8.649, 11.583], [2.094, 3.669, 11.156], [3.564, 8.889, 14.83], [5.635, 9.435, 7.601], [4.702, 1.822, 6.592], [6.578, 3.609, 8.487], [3.113, 8.473, 7.463], [0.446, 3.712, 11.274], [4.772, 2.466, 13.407], [1.97, 3.516, 8.498], [2.667, 2.913, 9.816], [10.328, 1.296, 8.675], [8.047, 4.34, 6.295], [5.54, 2.659, 9.277], [7.188, 3.207, 7.017], [5.518, 9.542, 5.987], [3.959, 2.59, 21.808], [0.458, 1.12, 23.201], [1.836, 7.887, 18.41], [7.454, 2.59, 21.813], [5.703, 5.077, 23.578], [5.709, 7.519, 23.629], [5.677, 9.329, 19.922], [5.71, 10.327, 23.574], [9.304, 9.136, 20.054], [7.765, 2.943, 17.455], [9.113, 3.543, 14.871], [3.825, 10.304, 19.371], [4.231, 6.441, 16.415], [10.849, 4.672, 19.286], [0.455, 5.118, 21.621], [0.453, 7.841, 21.816], [0.463, 10.369, 21.617], [2.759, 0.799, 13.739], [2.211, 10.324, 23.572], [7.587, 9.967, 19.517], [3.956, 5.119, 21.622], [3.98, 4.92, 19.534], [0.456, 2.593, 21.815], [7.494, 2.787, 19.427], [2.088, 9.155, 19.98], [3.956, 7.839, 21.818], [9.204, 5.078, 23.577], [8.91, 7.498, 15.717], [7.461, 7.837, 21.81], [2.705, 2.326, 17.644], [9.68, 9.356, 16.297], [3.29, 6.612, 19.045], [2.21, 2.266, 23.624], [3.959, 1.12, 23.199], [4.69, 8.337, 16.266], [9.202, 7.522, 23.636], [8.301, 9.667, 14.652], [9.172, 1.037, 16.274], [9.15, 3.848, 19.949], [3.962, 10.364, 21.618], [7.457, 6.371, 23.205], [9.205, 3.708, 22.103], [9.008, 1.183, 19.575], [7.509, 8.242, 12.436], [2.063, 1.124, 19.294], [0.555, 6.566, 19.057], [7.455, 1.122, 23.204], [9.206, 8.957, 22.101], [0.355, 9.632, 17.938], [2.204, 5.074, 23.577], [9.21, 10.33, 23.569], [5.802, 3.788, 19.969], [9.59, 3.08, 16.693], [2.206, 8.955, 22.101], [2.89, 3.639, 15.689], [6.664, 1.079, 18.699], [0.684, 1.955, 14.404], [5.704, 2.271, 23.631], [5.705, 3.71, 22.103], [5.709, 8.956, 22.102], [2.2, 7.516, 23.63], [7.457, 10.367, 21.62], [0.452, 6.37, 23.206], [7.112, 0.837, 16.713], [2.236, 4.013, 19.911], [2.207, 3.708, 22.101], [3.953, 6.369, 23.208], [7.946, 9.63, 17.52], [9.204, 2.27, 23.63], [7.458, 5.115, 21.622], [10.782, 10.698, 19.597], [0.912, 7.644, 16.538], [4.858, 10.63, 13.86], [4.065, 3.975, 17.801], [5.685, 10.148, 15.953], [3.588, 8.998, 17.814], [6.838, 1.792, 14.753], [6.034, 7.521, 14.582], [9.715, 4.9, 13.974], [0.394, 5.781, 14.853], [9.047, 1.234, 13.862], [9.776, 5.033, 17.364], [1.789, 7.569, 14.268], [0.73, 3.055, 17.904], [0.218, 4.179, 12.763], [2.564, 3.17, 13.64], [0.623, 9.849, 14.847], [4.242, 4.708, 16.165], [10.18, 6.386, 16.341], [7.839, 7.936, 14.206], [8.294, 0.968, 11.859], [4.27, 1.224, 18.132]]}, "run_times": ["melt and quench of 2 cells with the learned potential PET-MAD, 64 runs (164 atoms): 2,429 to 6,359 s each on 4 vCPUs (AMD EPYC, Intel Xeon).", "r²SCAN relaxation in VASP, 128 runs (164 atoms): 1,006 to 4,947 s each on 16 vCPUs (AMD EPYC, Intel Xeon).", "HSE06 single point in VASP, 4 runs (164 atoms): 1,212 to 1,855 s each on 16 vCPUs (AMD EPYC)."]}